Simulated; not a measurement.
{"film": "amorphous Ga₂O₃", "defect": "one added H", "series": "Added H atoms in amorphous Ga₂O₃, from site to site", "method": "Plane-wave PAW DFT in our DFT code, at the one k-point (¼, ¼, ¼) and at the film's own fixed lattice. r²SCAN found the structures, with the middle of a smooth cutoff at 330 eV in the searches and then at 540 eV. HSE06, DD-PBE0 and HISS are single points at those structures, at 510 eV. DD-PBE0 has 1/ε∞ = 0.307 of exact exchange, by the film's calculated ε∞, and HISS is a double range-separated hybrid. An even number of electrons was relaxed without spin, and then tested for a lower magnetic state in r²SCAN, but in the hybrids only at saddles with a narrow gap. \"HSE06, relaxed\" is no single point, but has each structure converged again in HSE06. At each charge DFT relaxed starting structures about the site, and for a full shell that stayed there a learned potential proposed more. The lowest form at the site was taken, which needn't be the lowest in the cell. Where hops were searched, it then settled, step by step, into any lower minimum that it reaches with its electrons kept, either over less than 0.2 eV or, if that minimum is no hop away, by a way no higher than its lowest hop. Values are for the settled form unless they say otherwise. H was searched throughout one sphere, of radius 3.5 Å about an O, so its forms lie at different places. At +1 it's a hydroxyl. At −1 it was searched as H⁻ on metal, and separately as a hydroxyl beside two electrons that metals trap within 4.2 Å of the H, and a level takes the lower of those in each method unless it says otherwise. That second search mostly began by drawing two metals together as the O between them made way. It had no learned potential, hops or settling, so how fast its form arises is unknown, and charge 0 wasn't started from it. A formation energy has the Fermi level at the conduction edge, counts O from ½O₂ and H from ½H₂ at rest, and has Kumagai and Oba's correction for a charge's images. A level (q/q′) is the Fermi level at which those charges tie. Levels are counted from the same method's conduction edge in the perfect cell, with its atoms at rest, so a negative one is in the gap and a positive one in the band. That edge is at Γ, from a 2×2×2 mesh. Electrons that spread over more than a quarter of the atoms are the band's, and give no value. Atoms' shares and charges, lengths and harmonic wavenumbers are r²SCAN's. A free energy adds the ideal gas and three modes for each atom that comes or goes, and no other change in the film's vibrations or edges. To see whether the glass itself had relaxed, each full shell's form was undone, with any missing O put back in the best of up to 25 holes. A form one hop away wasn't, and may include such a gain. It's the end of one of the lowest few hops, and others may end lower. In, Ga and Zn count as bonded to O within 2.65, 2.35 and 2.5 Å, and to H within 2.45, 2.2 and 2.25. A bond to O is broken or made if it passes that by 0.15 Å on both sides. Coordinates are in Å from the O, the vacant site, the H or the middle of two H.", "film's_making": "The film is modelled by 8 cubic, periodic and stoichiometric cells of 180 atoms, with no surface and no hydrogen of their own. A learned potential cooled each from a melt, at 10 K/ps from 1,900 to 700 K, at no pressure. r²SCAN relaxed the cells to zero pressure, though a cube keeps a shear stress of about 1 GPa, and aged them: it put a vacancy (neutral, and +2) or a proton at each O, or a hydride beside each metal atom, relaxed, undid that and relaxed again, and kept any form that was over 0.04 eV lower with no O–O or metal–metal bond. A wider search can still find lower ones. A sputtered or ALD film isn't made so, and its structure may differ.", "known_errors": "At 34 sites r²SCAN's search was repeated with twice the effort and another seed. Of their 60 forms, 49 kept their energy within 0.05 eV. Seven came out lower, by up to 0.4 eV (about 30% of r²SCAN's gap), and four higher, by up to 0.75. Forms in five compositions were relaxed again in cells eight times as large, in r²SCAN at the lower cutoff and with no new search. Some bare vacancies then gave their electrons to the band, and fell by 0.4 to 1.5 eV (30% of r²SCAN's gap or more), so the small cell can hold forms that a film wouldn't. They were all three neutral ones whose filled level lay within 0.3 eV of the conduction edge, three of 13 from there to 0.7, and seven of nine at +1 within 0.6, but none of 13 deeper forms. With electrons kept at the defect, 39 levels moved by 0.05 eV (root mean square; 4% of that gap), and 81 formation energies by 0.06, but 20 others, in which more than five atoms move over 0.5 Å, by 0.18 (15%). At the same structures, 16 r²SCAN levels differed in VASP by 0.04 eV, and 40 formation energies by 0.07 (root mean squares; 3 and 5% of the gap). From each method's conduction edge, 29 levels lay on average 0.57 eV higher in r²SCAN than in the RPA with G₀W₀'s edge, and 0.40 higher in HSE06 (19 and 14% of G₀W₀'s gap). DD-PBE0's and HISS's differed from the RPA's by 2 and 5% of it (root mean squares), though their gaps are 17% wider. Those tests were made before the hydroxyl was searched at −1. With about twice the starts its energy stayed within 0.05 eV at 17 of 24 sites, fell at six, by up to 0.3 eV (about 25% of r²SCAN's gap), and rose at one, by 0.4. A site then also starts from the whole cell's other minima, which lowered about one in eight, by a median of 0.3 eV and up to 1.2. Others may be missed by as much. In cells eight times as large, 20 forms with two electrons trapped beside one H were relaxed again too. Five of the nine whose filled level lay over r²SCAN's conduction edge or within 0.3 eV of it gave them to the band, but none of 11 deeper ones. With their electrons kept, their levels moved by 0.05 eV (root mean square; 3% of r²SCAN's gap). With the hydroxyl, 13 r²SCAN levels differed in VASP by 0.02 eV (2% of the gap), and 11 lay on average 0.57 eV over the RPA's, HSE06's 0.36 over, DD-PBE0's 0.04 under and HISS's 0.06 over (19, 12, 1 and 2% of G₀W₀'s gap). The correction for images puts its whole charge at the H, which by a model of two point charges lowers its level by about 0.02 eV.", "lab_check": "We found no measured thermodynamic level or formation energy of this defect in an amorphous film, so those and their trends with composition are unchecked. r²SCAN and HSE06 make H a shallow donor in crystalline ZnO, In₂O₃ and β-Ga₂O₃, as H or muonium is observed to be, while DD-PBE0 and HISS put its (+1/−1) level 0.3 eV under β-Ga₂O₃'s conduction edge. In dense amorphous InGaZnO₄ each method makes the lowest H⁺ stabler than the lowest H⁻ up to the conduction edge, in all eight cells, and in HSE06 no neutral atom was stable at any of 58 sites, as measured carriers and muons imply. A hydroxyl beside two trapped electrons, which was searched after that check, is stabler than the cell's lowest H⁺ at the edge in one of them in DD-PBE0 and HISS, and in none in r²SCAN or HSE06. With no bar set, H⁻'s filled level there (at the 50 or so sites where it stood out from the valence band) was on average 27% shallower in HSE06 than a measured state that grows with H but may be OH's, and 3 to 6% deeper in HISS and DD-PBE0. Five of hydrogen's harmonic wavenumbers in crystalline ZnO and In₂O₃ were 5.3% from measured ones in r²SCAN (root mean square, with the stretches' anharmonicity taken out), which just misses our bar of 5%. HSE06's gap of amorphous InGaZnO₄ is 21% under measured ones, and DD-PBE0's and HISS's are 8 to 9% over.", "cell": {"atoms": "Ga72 O108", "side_Å": 12.74, "film's_density_g/cm³": 5.26}, "site": "cell 3, site 165, an O that was chosen at random, apart from its cell's others", "cell's_gap_eV": {"r²SCAN": 2.41, "HSE06": 3.58, "DD-PBE0": 4.88, "HISS": 4.64, "HSE06, relaxed": 3.61}, "calculated_static_permittivity_in_the_correction": 11.1, "charges": [{"charge": "+1", "starting_structures": "63, of which 11 went to another place or bonding", "hydrogen_is": "a hydroxyl", "hydrogen": [{"nearest_O_Å": 0.994, "next_O_Å": 1.69, "between_those_O_Å": 2.67, "nearest_O's_metals": "Ga at 1.86 Å (4 O), Ga at 1.96 Å (5 O)", "Bader_charge_e": 0.63}], "from_the_chosen_site_Å": 3.14, "film's_change": {"furthest_move": "Ga by 0.81 Å", "move_over_0.5_Å": "1 Ga", "bonds_broken": "1 Ga–O", "bonds_made": "1 Ga–O"}, "atoms_within_3.5_Å_xyz": "H 0.00 0.00 0.00; O -0.05 0.88 -0.45; O -0.06 -1.62 0.50; Ga 1.34 1.17 -1.65; Ga -1.65 -1.73 -0.71; Ga -0.50 2.50 0.57; Ga 0.50 -1.36 2.29; O -2.96 -0.82 0.26; O -2.24 1.87 1.04; O 1.18 -0.27 -2.89; O -0.07 0.14 3.18; Ga 0.98 -3.01 -0.51; O 2.52 -1.85 -0.94; O -2.04 -0.94 -2.38; O -0.30 -2.67 -1.87; O 1.31 3.04 0.11; O 3.07 0.81 -1.14; O 2.38 -1.29 2.04", "H's_wavenumbers_cm⁻¹": [3116, 1123, 921], "formation_energy_eV": {"r²SCAN": -0.12, "HSE06": 0.1, "DD-PBE0": 0.61, "HISS": 0.45, "HSE06, relaxed": 0.1}, "of_which_the_images'_correction_in_r²SCAN_eV": 0.13, "to_add_for_a_free_energy_eV": {"for its H, against 0.05 bar of H₂": {"100 °C": 0.44}}}, {"charge": "0", "searched_without": "any start from the hydroxyl beside trapped electrons, which with one electron may be a form too, and the lowest", "starting_structures": "2, of which 1 gave electrons to the conduction band", "hydrogen_is": "unbonded H", "hydrogen": [{"nearest_O_Å": 2.282, "Bader_charge_e": -0.03}], "from_the_chosen_site_Å": 3.75, "film's_change": {"furthest_move": "O by 0.09 Å"}, "formation_energy_eV": {"r²SCAN": 2.33, "HSE06": 2.49, "DD-PBE0": 2.48, "HISS": 2.5, "HSE06, relaxed": 2.49}}, {"charge": "−1", "searched_as": "H⁻ on metal", "starting_structures": "45, of which 13 went to another place or bonding and 6 gave electrons to the conduction band", "hydrogen_is": "H on metal", "hydrogen": [{"nearest_O_Å": 2.348, "its_metals": "Ga at 1.72 Å (5 O), Ga at 1.75 Å (4 O)", "Bader_charge_e": -0.5}], "from_the_chosen_site_Å": 2.97, "film's_change": {"furthest_move": "O by 0.31 Å"}, "atoms_within_3.5_Å_xyz": "H 0.00 0.00 0.00; Ga -0.95 1.17 -0.83; Ga 0.19 0.75 1.57; O -0.50 -1.01 2.06; O -0.86 -0.31 -2.25; O 0.81 1.92 -1.32; O -1.02 2.10 0.93; Ga 0.03 -2.38 0.95; O 2.06 0.65 1.41; O -2.77 0.75 -0.38; O -0.51 -2.77 -0.77; O 1.92 -2.34 0.70; Ga 0.70 0.03 -3.11; Ga -1.72 -2.08 -2.10", "H's_wavenumbers_cm⁻¹": [1493, 1294, 810], "highest_filled_Kohn–Sham_level_with_over_8%_on_H,_where_near_or_over_the_valence_edge_eV": {"r²SCAN": -1.53, "HSE06": -2.46, "DD-PBE0": -3.68, "HISS": -3.32, "HSE06, relaxed": -2.46}, "formation_energy_eV": {"r²SCAN": 1.18, "HSE06": 1.01, "DD-PBE0": 0.49, "HISS": 0.69, "HSE06, relaxed": 0.98}, "of_which_the_images'_correction_in_r²SCAN_eV": 0.13, "a_lower_form_one_hop_away": {"hop": "H moves among the metals", "barrier_in_r²SCAN_eV": 0.5, "formation_energy_eV": {"r²SCAN": 0.88, "HSE06": 0.72, "DD-PBE0": 0.2, "HISS": 0.39, "HSE06, relaxed": 0.7}}, "to_add_for_a_free_energy_eV": {"for its H, against 0.05 bar of H₂": {"100 °C": 0.34, "250 °C": 0.46}}}, {"charge": "−1", "searched_as": "a hydroxyl beside two trapped electrons", "starting_structures": "89, of which 19 went to another place or bonding, 4 gave electrons to the conduction band and 4 trapped their charge elsewhere in the film", "hydrogen_is": "a hydroxyl", "hydrogen": [{"nearest_O_Å": 0.971, "next_O_Å": 2.0, "between_those_O_Å": 2.89, "nearest_O's_metals": "Ga at 1.94 Å (5 O)", "Bader_charge_e": 0.59}], "trapped_electrons": {"of_the_highest_filled_level": "Ga with 3 O has 22% (and gains 0.62 e), Ga with 4 O has 19% (and gains 0.55 e)", "closest_of_those_metals": "Ga–Ga at 2.42 Å, against 2.98 in the perfect film"}, "from_the_chosen_site_Å": 3.13, "film's_change": {"furthest_move": "O by 1.77 Å", "move_over_0.5_Å": "2 O and 1 Ga", "bonds_broken": "3 Ga–O", "bonds_made": "2 Ga–O"}, "atoms_within_3.5_Å_xyz": "H 0.00 0.00 0.00; O -0.12 -0.04 0.96; O -0.01 -0.89 -1.79; Ga 0.58 1.40 2.06; Ga 0.57 -2.47 -0.62; Ga -1.78 -1.71 1.29; O 2.44 0.89 -1.25; O -1.35 -2.59 -0.24; Ga -2.30 1.54 1.02; O -0.73 2.55 1.33; O -2.81 -0.19 1.15; Ga 1.60 -0.40 -2.58; O 2.34 -1.76 -1.35; O -2.25 2.26 -0.70; Ga 2.19 2.45 -0.25; O 2.31 1.81 1.49", "H's_wavenumbers_cm⁻¹": [3616, 944, 664], "trapped_electrons'_Kohn–Sham_level_eV": {"r²SCAN": -1.06, "HSE06": -1.81, "DD-PBE0": -2.96, "HISS": -2.51, "HSE06, relaxed": -1.84}, "formation_energy_eV": {"r²SCAN": 0.33, "HSE06": 0.08, "DD-PBE0": -0.45, "HISS": -0.27, "HSE06, relaxed": 0.05}, "of_which_the_images'_correction_in_r²SCAN_eV": 0.08, "to_add_for_a_free_energy_eV": {"for its H, against 0.05 bar of H₂": {"100 °C": 0.44}}, "relaxed_at_+1,_in_r²SCAN_at_the_lower_cutoff": {"over_the_form_given_at_+1_eV": 0.19, "film's_furthest_atom_from_its_first_place_Å": 1.7}}], "level_(+1/−1)_from_the_conduction_edge_eV": {"r²SCAN": 0.23, "HSE06": -0.01, "DD-PBE0": -0.53, "HISS": -0.36, "HSE06, relaxed": -0.02}, "that_level_with_each_form_at_−1_eV": {"searched as H⁻ on metal": {"r²SCAN": 0.65, "HSE06": 0.46, "DD-PBE0": -0.06, "HISS": 0.12, "HSE06, relaxed": 0.44}, "searched as a hydroxyl beside two trapped electrons": {"r²SCAN": 0.23, "HSE06": -0.01, "DD-PBE0": -0.53, "HISS": -0.36, "HSE06, relaxed": -0.02}}, "that_level_with_the_lower_forms_one_hop_away_eV": {"r²SCAN": 0.23, "HSE06": -0.01, "DD-PBE0": -0.53, "HISS": -0.36, "HSE06, relaxed": -0.02}, "stable_charge_at_the_conduction_edge,_before_any_hop": {"r²SCAN": "+1", "HSE06": "−1", "DD-PBE0": "−1", "HISS": "−1", "HSE06, relaxed": "−1"}, "those_methods_agree_on_it": false, "notes": ["In the second form at −1, the film doesn't go back once the defect is undone, but in r²SCAN stays 0.50 eV over where it began."], "note_on_the_runs": "A run of rough relaxations has up to four, with the time of all and the steps of the longest.", "run_times": ["rough r²SCAN relaxations of a search, in our DFT code, 33 runs (180 to 181 atoms): 42 to 590 s each on 8 vCPUs (AMD EPYC).", "relaxations with a learned potential, and not DFT, 2 runs (181 atoms): 5 to 7 s each on one shared H100.", "r²SCAN relaxation and single point, in our DFT code, 6 runs (180 to 181 atoms): 201 to 400 s each on 8 vCPUs (AMD EPYC, Intel Xeon).", "single points in HSE06, DD-PBE0, HISS, with the search for lower states, in our DFT code, 4 runs (180 to 181 atoms): 44 to 83 s each on one H200.", "HSE06 relaxation and single point, in our DFT code, 4 runs (180 to 181 atoms): 22 to 38 s each on one H200.", "r²SCAN force constants by finite differences, in our DFT code, 3 runs (181 atoms): 322 to 931 s each on 8 vCPUs (AMD EPYC, Intel Xeon).", "the molecule H₂ in each method, in our DFT code (2 atoms): 47 s on one H200.", "rough r²SCAN relaxations of a search, in our DFT code, 25 runs (180 to 181 atoms): 160 to 2,345 s each on 4 vCPUs (AMD EPYC, Intel Xeon).", "single points in HSE06, DD-PBE0, HISS, with the search for lower states, in our DFT code (181 atoms): 2,023 s on 16 vCPUs (Intel Xeon).", "HSE06 relaxation and single point, in our DFT code (181 atoms): 1,390 s on 16 vCPUs (Intel Xeon).", "single points in r²SCAN, HSE06, DD-PBE0, HISS, with the search for lower states, in our DFT code (180 atoms): 117 s on one H200.", "single points in HSE06, with the search for lower states, in our DFT code (180 atoms): 40 s on one H200."]}